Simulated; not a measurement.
{"formula": "Rb2HPO4·2H2O", "space_group": "P2_1/c", "property": "orbital make-up of the electronic states", "method": {"name": "r²SCAN, with Löwdin's projections of the states", "program": "our DFT code", "known_error": "In our tests on 61 crystals, our DFT code and VASP agreed within 0.05 eV on a centre and 1 point on a share nine times in ten, but another choice of orbitals often changes a share by 10 to 60% of itself, and typically moves a centre by 0.1 eV, or by 0.3 for an early metal's d and 0.7 for a metal's p."}, "notes": ["Our DFT code projects the states on free atoms' orbitals, made orthogonal by Löwdin's method, and our own script averages over energy, so counts and shares are approximate.", "A shell's centre is the mean energy of the middle 80% of its filled states, over all its element's atoms, and its marks are the means around their 10% and 90% points. Its count includes its share of the bonds, so a formally empty shell has one too.", "What a shell has below the lowest energy that is counted, as in the 2s bands of N, O and F, is left out, so its count can be short.", "Energies are from the valence-band top, and states are counted down to −12 eV, or −17 for Rb 4p. A shell may have gaps between its marks, so its centre is a mean and needn't be a level. Weight in a distant band can pull a mark far out, and the centre too.", "The shares of the highest filled and the lowest empty state are means over any states that are degenerate with them. Those within 0.3 eV can differ, since a flatter band nearby can outweigh that state.", "These states are calculated without spin–orbit coupling, which would split Rb 4p.", "The remaining notes are on the crystal's structure and ground state.", "The gap in r²SCAN is typically 20 to 30% too narrow, by our tests."], "caution": "Some of these results are doubtful; see the notes after them.", "structure": {"cell": {"a": 7.411, "b": 13.623, "c": 7.778, "beta": 118.32}, "sites": [["Rb", "4e", 0.24, 0.0811, 0.2589], ["Rb", "4e", 0.247, 0.7346, 0.757], ["H", "4e", 0.1849, 0.5255, 0.3874], ["H", "4e", 0.1556, 0.5843, 0.9589], ["H", "4e", 0.2604, 0.2348, 0.9908], ["H", "4e", 0.3302, 0.5267, 0.1303], ["H", "4e", 0.3625, 0.582, 0.5646], ["P", "4e", 0.2358, 0.1456, 0.7394], ["O", "4e", 0.0774, 0.0792, 0.754], ["O", "4e", 0.1307, 0.2211, 0.5756], ["O", "4e", 0.2156, 0.5847, 0.4696], ["O", "4e", 0.301, 0.5892, 0.058], ["O", "4e", 0.3539, 0.2049, 0.9415], ["O", "4e", 0.405, 0.0898, 0.722]], "relaxed_in": "r²SCAN", "starting_structure": "a measured one from the Crystallography Open Database"}, "values": {"filled_shells": {"Rb 4p": {"electrons_per_atom": 6.0, "centre_eV": -8.67, "lower_mark_eV": -9.0, "upper_mark_eV": -8.1}, "H 1s": {"electrons_per_atom": 0.4, "centre_eV": -6.58, "lower_mark_eV": -8.4, "upper_mark_eV": -3.6}, "P 3p": {"electrons_per_atom": 1.1, "centre_eV": -4.5, "lower_mark_eV": -7.5, "upper_mark_eV": -2.3}, "O 2p": {"electrons_per_atom": 5.1, "centre_eV": -2.6, "lower_mark_eV": -6.8, "upper_mark_eV": -0.3}}, "shares_within_0.3_eV_of_the_valence_band_top_percent": {"O 2p": 98, "the rest": 1}, "shares_within_0.3_eV_of_the_conduction_band_bottom_percent": {"H 1s": 9, "O 2p": 2, "the rest": 89}, "shares_of_the_highest_filled_state_percent": {"O 2p": 99, "the rest": 1}, "shares_of_the_lowest_empty_state_percent": {"H 1s": 8, "O 2p": 1, "the rest": 91}}, "ground_state": {"method": "r²SCAN", "program": "our DFT code", "energy_above_hull_meV_per_atom": 0, "magnetic_order": "none"}, "notes_on_the_results": {"notes": ["The highest energy at which Rb 4p holds most of the states is −8.23 eV, with no empty range between that and the next filled states.", "The rest of the states lies in shells that aren't named, such as most elements' outer s, or in no orbital, as between the atoms. At the conduction-band bottom it is so large that the named shells are a poor description. Most metals' empty p shells aren't projected on, so their neighbours' counts and shares take in part of that weight."]}, "run_times": {"this_property": ["Our DFT code, r²SCAN single point with density of states (56 atoms, 48 k-points, 288-point k-mesh for the density of states): 2.3 min on 16 vCPUs (AMD EPYC)."]}}